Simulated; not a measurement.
{"formula": "Zn5TeSe4", "space_group": "I-4m2", "property": "relaxed structure and formation energy", "method": {"name": "r²SCAN", "program": "dft", "known_error": "On compounds other than oxides and halides in our tests, it missed measured formation enthalpies by 0.06 eV per atom and volumes by 1.6% on average. Its competing phases and elements may have used one too. Put on one zero, their energies agreed within 0.13 meV per atom in nine of ten, but about one magnetic run in fifty ended in another state."}, "notes": ["A learned potential took the relaxation's first steps, and DFT finished it. No distortion of lower symmetry was looked for, except any that an order of spins or orbitals brings, so the crystal may be unstable against one.", "The values with spin–orbit coupling rest on a further run, with no atom moved. All the others leave it out.", "The hull is built from a list of measured and predicted phases of these elements, in the same method. Most of those were relaxed by a learned potential and then loosely by DFT, which in a few left the potential's cell as it was.", "A label such as Zn1 counts that element's sites, in the structure's order.", "The formation energy is relative to hcp Zn, trigonal Te and trigonal Se.", "Our list of phases has no other structure of this formula, so none was compared.", "The relaxed crystal is itself among the listed phases, one from the Materials Project.", "The gap in r²SCAN is typically 20 to 30% too narrow, by our tests.", "With spin–orbit coupling a gap in r²SCAN is usually too narrow, so it needn't be nearer the real one than the gap without."], "values": {"formation_energy_eV_per_atom": -0.78, "energy_above_hull_meV_per_atom": 15, "cohesive_energy_eV_per_atom": 2.75, "band_gap_eV": 1.58, "gap_is_direct": true, "least_direct_gap_eV": 1.58, "density_g_per_cm3": 5.37, "volume_Å3_per_atom": 23.84, "magnetic_order": "none", "formation_energy_with_spin_orbit_eV_per_atom": -0.776, "band_gap_with_spin_orbit_eV": 1.37, "least_direct_gap_with_spin_orbit_eV": 1.37, "dimensions_of_bonding": 3, "is_polar": false, "nearest_neighbours_Å": {"Zn–Se": 2.47, "Zn–Te": 2.6}, "neighbours": {"Zn1": "4 Se at 2.47 Å [ZnSe₄ tetrahedron]", "Zn2": "2 Se at 2.47 Å and 2 Te at 2.60 Å [ZnSe₂Te₂ tetrahedron, angles 103 to 111°]", "Zn3": "4 Se at 2.47 Å [ZnSe₄ tetrahedron]", "Te": "4 Zn at 2.60 Å", "Se1": "4 Zn at 2.47 Å", "Se2": "4 Zn at 2.47 Å"}, "lowest_mixture_of_other_formulas": [{"formula": "ZnSe", "space_group": "F-43m", "share_of_atoms": 0.8, "formation_energy_eV_per_atom": -0.851, "structure_is_from": "the Materials Project"}, {"formula": "ZnTe", "space_group": "F-43m", "share_of_atoms": 0.2, "formation_energy_eV_per_atom": -0.568, "structure_is_from": "the Materials Project"}], "energy_above_that_mixture_meV_per_atom": 15}, "structure": {"cell": {"a": 4.078, "c": 28.681}, "sites": [["Zn", "2a", 0, 0, 0], ["Zn", "4e", 0, 0, 0.1937], ["Zn", "4e", 0, 0, 0.4033], ["Te", "2c", 0, 0.5, 0.25], ["Se", "4f", 0, 0.5, 0.0483], ["Se", "4f", 0, 0.5, 0.6451]], "relaxed_in": "r²SCAN", "before_relaxation": {"source": "a calculated one from the Materials Project", "space_group": "I-4m2", "cell": {"a": 4.137, "c": 29.017}, "sites": [["Zn", "2a", 0, 0, 0], ["Zn", "4e", 0, 0, 0.1939], ["Zn", "4e", 0, 0, 0.4031], ["Te", "2c", 0, 0.5, 0.25], ["Se", "4f", 0, 0.5, 0.0487], ["Se", "4f", 0, 0.5, 0.6454]]}}, "notes_on_the_results": {"notes": ["Through their 4 Se, Zn1 and Zn3 each share corners with 12 Zn (Zn–Se–Zn 108 to 112°). Through its 2 Te and 2 Se, Zn2 shares corners with 12 Zn (Zn–Se/Te–Zn 103 to 113°).", "No moments survive from a start with parallel spins.", "The band gap is direct, at Γ."]}, "run_times": {"relaxation_and_ground_state": ["r²SCAN single point, 3 runs (10 atoms): from 6 s (25 k-points) to 26 s (243 k-points) on 4 vCPUs, summing to 43 s.", "r²SCAN relaxation (10 atoms, 49 k-points, 4 steps): 13 s on 4 vCPUs (AMD EPYC).", "r²SCAN single point with band energies, 2 runs (10 atoms, 49 k-points): 8 s (bands at 3 k-points) and 14 s (bands at 33 k-points) on 4 vCPUs (AMD EPYC).", "r²SCAN+SOC single point with band energies (10 atoms, 25 k-points, bands at 8 k-points): 21 s on 4 vCPUs (AMD EPYC).", "r²SCAN+SOC single point with band energies (10 atoms, 25 k-points, with a search for the band edges over many further k-points): 9 s on 16 vCPUs (AMD EPYC).", "Together these used 9.0 vCPU-minutes."]}}